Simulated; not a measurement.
{"formula": "V6C5", "space_group": "P3_112", "property": "pair of antisites", "of": {"defect": "C and V on each other's sites", "ends_as": "another defect, in which an exchanged atom lies far from the site that it was given", "charge": 0}, "method": {"name": "r²SCAN supercell, relaxed in a fixed cell", "program": "dft", "known_error": "It wasn't checked against measurement; in seven tests a larger cell changed it by up to 0.34 eV, and may change it by more where the two atoms aren't neighbours or leave their sites."}, "notes": ["Two nearby atoms of unlike elements, from among C and V, were exchanged in a supercell of 99 atoms that repeats every 8.8 Å, and all atoms were relaxed in the fixed cell.", "An element's sites are numbered in the order in which the structure lists them."], "caution": "Some of these results are doubtful; see the notes after them.", "structure": {"cell": {"a": 5.083, "c": 14.3}, "sites": [["V", "6c", 0.1357, 0.2475, 0.4094], ["V", "6c", 0.1109, 0.5844, 0.2509], ["V", "6c", 0.4719, 0.2223, 0.2518], ["C", "3a", 0.1078, 0.8922, "1/3"], ["C", "3a", 0.4439, 0.5561, "1/3"], ["C", "3a", 0.7798, 0.2202, "1/3"], ["C", "3b", 0.4461, 0.5539, "5/6"], ["C", "3b", 0.7798, 0.2202, "5/6"]], "relaxed_in": "r²SCAN", "starting_structure": "a measured one from the Crystallography Open Database"}, "values": {"energy_to_exchange_two_nearby_atoms_eV": 9.37}, "ground_state": {"method": "r²SCAN", "program": "dft", "energy_above_hull_meV_per_atom": 0, "magnetic_order": "none"}, "notes_on_the_results": {"notes": ["The cheapest pair that stays exchanged is C2–V2 (3.59 Å), whose exchange takes 9.37 eV.", "The exchanged V ends 1.0 Å and the exchanged C ends 1.1 Å from the site that it was given, so the energy is that of what the swap turns into, and not of a plain pair of antisites. The distances that shorten by 0.4 Å or more, to under 3.6 Å, are 2 V–V from 3.17 to 2.40 Å, 2 V–V from 3.14 to 2.59 Å, 5 C–V from 2.87 to 2.19 Å, 2 V–V from 3.52 to 2.98 Å, 3 C–C from 2.01 to 1.49 Å, 1 V–V from 3.68 to 3.07 Å and 12 more, which may include new bonds. Besides, 2 V and 1 C move by 1.0 to 1.2 Å.", "A learned potential (PET-OMat) gave DFT its first guesses, and found no other low minimum by pushing the atoms around this pair, leaving aside any in which it goes back. Also relaxed: C2–V2 (3.52 Å) from its first guess, 0.10 eV higher; C2–V3 (3.52 Å) from its first guess, 0.12 eV higher; C2–V1 (3.68 Å) from its first guess, 0.34 eV higher; C2–V2 (3.52 Å) from a pushed guess, 0.42 eV higher; C2–V3 (3.52 Å) from a pushed guess, 0.45 eV higher; C2–V1 (3.68 Å) from a pushed guess, 0.89 eV higher; C5–V3 (3.65 Å), 2.00 eV higher. Part of that comparison is only on the relaxation's coarser k-points. C2–V1 (1.91 Å), C1–V2 (1.97 Å), C3–V3 (1.96 Å), C2–V2 (2.13 Å), C3–V2 (2.13 Å), C2–V3 (2.12 Å), C1–V3 (2.12 Å), C3–V1 (2.06 Å), C1–V1 (2.05 Å), C5–V1 (2.08 Å), C4–V1 (2.08 Å), C5–V2 (2.02 Å), C5–V3 (2.05 Å), C4–V2 (2.03 Å) and C4–V3 (2.02 Å) don't count, since on relaxing one of the two atoms goes back to its own site. Further pairs were relaxed only with that potential, which puts C3–V3 (3.60 Å), C5–V3 (3.55 Å), C3–V2 (3.52 Å) and 11 more higher, though it can misrank them, but can't rule out C5–V2 (3.67 Å). The relaxation kept any symmetry that the pair has, which may be all that stops its atoms from going back.", "The remaining notes are on the crystal's structure and ground state.", "Learned potentials relaxed some other structures of this formula and put them higher, and DFT didn't calculate them, so one may still be lower."]}, "run_times": {"this_property": ["The learned potential PET-OMat, relaxations of a supercell with an antisite pair, 2 runs (99 atoms): 40 s (15 defect positions) and 1.9 min (20 defect positions) on 16 vCPUs.", "r²SCAN relaxation in a fixed cell, 24 runs (99 atoms, 18 k-points): from 99 s (5 steps) to 7.0 min (13 steps) on 16 vCPUs (AMD EPYC), summing to 1.7 h.", "r²SCAN single point, 45 runs (99 atoms): from 2.8 min (18 k-points, spin-polarised) to 10 min (196 k-points) on 16 vCPUs (AMD EPYC), summing to 2.9 h.", "r²SCAN single point, 2 runs (33 atoms): 32 s (54 k-points) and 97 s (588 k-points) on 4 vCPUs.", "Together these used 74 vCPU-hours.", "Its runs, timed or not, include those on the perfect crystal."]}}